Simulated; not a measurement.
{"formula": "In2Se3", "space_group": "Imm2", "property": "point defect", "of": {"defect": "As on Se's site", "site": ["Se", "4d", 0, 0.3473, 0.2102]}, "method": {"name": "HSE06 supercell at one k-point, with the atoms held where r²SCAN+rVV10 left them after a search in PBEsol, and corrected for its size", "program": "VASP 6.6.1, with our DFT code for the band gap and the permittivities, and pydefect 0.10.1 for the correction"}, "notes": ["Only the nearest neighbours are listed, so longer bonds may be left out.", "A shallow level's depth isn't the hybrid's own, since the model takes its mass and permittivity from the study in r²SCAN."], "caution": "Some of these results are doubtful; see the notes after them.", "values": {"host_band_gap_eV": 1.13, "stable_charges": [0, -1], "transition_levels": [{"charges": "0/-1", "above_valence_band_eV": 0.1, "below_conduction_band_eV": 1.03, "kind": "shallow acceptor"}]}, "structure": {"cell": {"a": 4.084, "b": 12.31, "c": 5.777}, "sites": [["In", "4d", 0, 0.1584, 0], ["Se", "2a", 0, 0, 0.2767], ["Se", "4d", 0, 0.3473, 0.2102]], "relaxed_in": "r²SCAN+rVV10", "starting_structure": "a guess, made by putting other elements into another crystal's structure, and relaxing or resizing it with learned potentials"}, "ground_state": {"method": "r²SCAN+rVV10", "program": "our DFT code", "energy_above_hull_meV_per_atom": 14, "magnetic_order": "none"}, "notes_on_the_results": {"notes": ["Charges from +1 to −1 were calculated, in a supercell of 50 atoms whose images lie 12.3 Å apart. There, at one mean-value k-point, away from Γ, VASP relaxed nine defect structures with PBEsol, and then, with r²SCAN+rVV10, the best at each charge that the defect held. A relaxation stops, often at its first step in the second functional, once it is predicted to gain under 4 meV more in the first or 8 meV in the second, and that gain is counted. One that runs out of steps may have up to 50 meV left. The size correction (after Kumagai and Oba) uses a static permittivity of 9.5 to 16.2 by axis. Of two sites it is on the one that is lowest at a charge of −1, by 0.70 eV in PBEsol. Its other charges were started only there, and on another site its levels may differ.", "VASP then ran HSE06 on two of the defect's structures and on the perfect cell, with the atoms held. Those are the states that were stable in r²SCAN or might become so, and the hybrid hasn't tested any other charge. The valence-band top is the perfect cell's highest level, moved by r²SCAN's step from its k-point to the true top, and the gap of 1.1 eV is HSE06's by our DFT code.", "As the Fermi level rises through the gap, the defect's charge goes from 0 to −1. (0/−1) is shallow: no deeper state of its hole was found, and a hydrogen-like model with a calculated band mass of 0.95 free-electron masses binds it by roughly 0.1 eV. No positive state was found to be stable in the gap.", "Counting from the valence-band top, the study from r²SCAN+rVV10's energies, in the same gap, has (0/−1) shallow, about 0.1 eV from the valence-band top by a hydrogen-like model.", "At a charge of −1, it has 3 In at 2.60 Å, where Se had 3 In at 2.64 Å, and lies 0.3 Å off the site.", "In HSE06 some of the charge is in a band at a charge of 0, so that state is left out.", "These further numbers aren't settled. A state at a charge of 0 isn't counted, since some of the charge is in a band. If it is counted, then by HSE06's own states, at 0 and −1, (0/−1) lies 0.19 eV above the valence-band top. The energy of so spread a hole depends on the cell. At its one k-point, the perfect crystal's highest filled level lies 0.06 eV below the valence-band top, and the hole gains up to 0.09 eV by exchange with itself.", "The remaining notes are on the crystal's structure and ground state.", "The crystal lies 14 meV per atom above another structure of this formula, one built by analogy with a form of In₂S₃, in space group I4_1/amd.", "Another structure of this formula, a measured one (COD 2106380) in space group P6_1, lies 10 meV per atom below the crystal.", "At its size, the gap in r²SCAN+rVV10 is typically 20 to 40% too narrow, by our tests, and can be under half the real one."], "on_the_method": {"known_error": "Only two deep acceptors' levels were checked, which were 0.06 and 0.13 eV deeper than measured."}}, "run_times": {"this_property": ["Our DFT code, r²SCAN single point, 2 runs (5 atoms): 4 s (64 k-points) and 12 s (243 k-points) on 4 vCPUs.", "Our DFT code, r²SCAN single point with band energies, 2 runs (5 atoms, 144 k-points): 8 s (bands at 8 k-points) and 21 s (bands at 163 k-points) on 4 vCPUs.", "Our DFT code, HSE06 single point with band energies (5 atoms, 135 k-points, bands at 1 k-point): 65 s on 16 vCPUs (Intel Xeon).", "Our DFT code, r²SCAN single point with band energies (5 atoms, 135 k-points, bands at 4 k-points): 9 s on 4 vCPUs (Intel Xeon).", "Our DFT code, r²SCAN DFPT Γ-point phonons, permittivity and Born charges with their ground state (5 atoms, 243 k-points, further k-points of its own for the field's response): 67 s on 16 vCPUs (Intel Xeon).", "pydefect, finite-size charge corrections, 9 runs: 2 to 5 s each on 4 vCPUs (Intel Xeon), summing to 26 s.", "Its runs, timed or not, include those on the perfect crystal, and the semilocal search for the defect's structures."]}}